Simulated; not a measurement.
{"material": "amorphous Zr₀.₆Dy₀.₄O₁.₅₄N₀.₁₇ on Ge", "family": "amorphous insulators on silicon, germanium and other cubic channels", "design": {"channel": "Ge", "host": "Zr", "guest": "Dy", "share": 0.4, "nitrogen": 0.1}, "what": "one periodic stack of amorphous Zr₀.₆Dy₀.₄O₁.₅₄N₀.₁₇ and Ge(001), with two interfaces", "formula": "Dy18Zr27Ge88N10O82", "method": "A stack is periodic, with two abrupt interfaces on Ge(001), and has no native oxide, interlayer, hydrogen or fixed charge. The insulator has just enough extra anions to take the electrons of the faces' cut bonds. The insulator was melted and quenched between the faces by the learned potential PET-MAD, with every mass set to 25 u, under restraints that keep the channel whole, its back bonds free of anions, the anions apart and the film unpolarised. Then r²SCAN relaxed it for up to about eight steps at one k-point, with the channel's inner planes held, and lined up the two sides by the potentials at their atoms. The insulator's edges are medians over 6 cells of the glass alone, which PET-MAD quenched and r²SCAN relaxed. They are from PBE0 with 1/ε∞ of exact exchange, in one snapshot of PET-MAD's zero-point and 300 K vibrations. The channel's edges are HSE06's at r²SCAN's lattice, with the valence edge raised as spin–orbit coupling raises r²SCAN's. The code is our DFT code, but for the channel's lattice and spin–orbit shift and the glass's ε∞, which are VASP's.", "check_against_measurements": {"summary": "This method failed its check, against internal photoemission from one group on 12 channels and photoemission from seven groups on silicon. Between channels, a change in the insulator's conduction edge over the channel's valence edge was 0.68 eV off (root mean square), where 0.5 was allowed and predicting no change gives 0.70. A change of insulator was 0.69 eV off for electrons, against 0.64, and 0.87 for holes, against 0.92. Without silica, both were about twice as far off as predicting no change. Against internal photoemission, the conduction edges of insulators other than silica lay 0.5 eV too low on silicon, on average, and 0.5 eV too high on germanium. Barriers for holes were 0.7 eV too high on average, and Al₂O₃'s and HfO₂'s on silicon 0.9 to 2.3 eV too high. Nine of the alloy channels weren't compared, SiGe among them. The channel's gap, which the barrier for electrons subtracts, is unchecked, as are the density, the permittivity and the bonds.", "properties": {}}, "known_limit": "Where our DFT code holds a lanthanide's 4f shell in the core, it uses pslibrary's PAW files with an added f projector. That projector was set by agreement with VASP, so a repeat in VASP isn't wholly independent.", "caveats": ["The potential feels no long-range field, and it sets where the ions near the interface end up, and so the interface's dipole. Melting eight pairs again in r²SCAN moved their mean barriers by up to 0.7 eV, and the standard errors leave that out.", "A stack has a gap if r²SCAN gives it over 0.3 eV at its one k-point. The others are averaged in, and the mean is unsound if they are the majority.", "The learned potential treated Dy as Y. DFT has Dy with its 4f shell in the core, so the edges leave out any 4f levels.", "By our own rule, a cell is partly crystallised if its cations' strongest Bragg peak is over half a perfect crystal's. Glassy ones have 0.15 to 0.4 of it, and some lie between.", "The hybrid's gaps of these glasses can miss those of real films by about 2 eV either way. Silica's is 9.9 eV against a measured 8.9 (Afanas'ev and Stesmans, 2000)."], "this_stack": {"electron_barrier_ev": 2.376, "hole_barrier_ev": 1.702, "r2scan_gap_at_one_k_point_ev": 0.547}, "mean_of_all_stacks": {"electron_barrier_ev": 2.096, "hole_barrier_ev": 1.983, "percent_with_a_gap": 60.0}, "partly_crystallised": false, "strongest_bragg_peak_of_the_cations": 0.224, "mean_atom_of_the_channel_faces": {"bonds_to_insulator_anions": 1.938, "bonds_to_insulator_cations": 0.0, "bonds_along_the_face": 0.0, "share_with_under_four_bonds": 0.062}, "largest_force_left_ev_angstrom": 0.089, "quench_ps": 13.8, "structure_from_learned_potential": {"lattice_angstrom": [[11.361, 0.0, 0.0], [0.0, 11.361, 0.0], [0.0, 0.0, 31.124]], "sites_fractional": [["Ge", 0.9949, 0.9771, 0.4654], ["Ge", 0.2772, 0.2826, 0.4537], ["Ge", 0.9935, 0.489, 0.4554], ["Ge", 0.2655, 0.7641, 0.4542], ["Ge", 0.4884, 0.9698, 0.4658], ["Ge", 0.7746, 0.2841, 0.4539], ["Ge", 0.5072, 0.4865, 0.4458], ["Ge", 0.7824, 0.7901, 0.4708], ["Ge", 0.1279, 0.3787, 0.4079], ["Ge", 0.3857, 0.1214, 0.4171], ["Ge", 0.1252, 0.8786, 0.411], ["Ge", 0.3831, 0.6297, 0.409], ["Ge", 0.6386, 0.3708, 0.4028], ["Ge", 0.8888, 0.1264, 0.4176], ["Ge", 0.6343, 0.8737, 0.4169], ["Ge", 0.8789, 0.6438, 0.4175], ["Ge", 0.002, 0.2474, 0.3658], ["Ge", 0.2538, 0.0062, 0.3676], ["Ge", 0.0016, 0.7525, 0.3662], ["Ge", 0.2527, 0.5059, 0.3645], ["Ge", 0.4996, 0.2448, 0.3654], ["Ge", 0.7539, 0.0055, 0.3695], ["Ge", 0.5096, 0.7571, 0.3661], ["Ge", 0.7607, 0.5132, 0.3659], ["Ge", 0.125, 0.125, 0.3194], ["Ge", 0.375, 0.375, 0.3194], ["Ge", 0.125, 0.625, 0.3194], ["Ge", 0.375, 0.875, 0.3194], ["Ge", 0.625, 0.125, 0.3194], ["Ge", 0.875, 0.375, 0.3194], ["Ge", 0.625, 0.625, 0.3194], ["Ge", 0.875, 0.875, 0.3194], ["Ge", 0.0, 0.0, 0.2738], ["Ge", 0.25, 0.25, 0.2738], ["Ge", 0.0, 0.5, 0.2738], ["Ge", 0.25, 0.75, 0.2738], ["Ge", 0.5, 0.0, 0.2738], ["Ge", 0.75, 0.25, 0.2738], ["Ge", 0.5, 0.5, 0.2738], ["Ge", 0.75, 0.75, 0.2738], ["Ge", 0.125, 0.375, 0.2281], ["Ge", 0.375, 0.125, 0.2281], ["Ge", 0.125, 0.875, 0.2281], ["Ge", 0.375, 0.625, 0.2281], ["Ge", 0.625, 0.375, 0.2281], ["Ge", 0.875, 0.125, 0.2281], ["Ge", 0.625, 0.875, 0.2281], ["Ge", 0.875, 0.625, 0.2281], ["Ge", 0.0, 0.25, 0.1825], ["Ge", 0.25, 0.0, 0.1825], ["Ge", 0.0, 0.75, 0.1825], ["Ge", 0.25, 0.5, 0.1825], ["Ge", 0.5, 0.25, 0.1825], ["Ge", 0.75, 0.0, 0.1825], ["Ge", 0.5, 0.75, 0.1825], ["Ge", 0.75, 0.5, 0.1825], ["Ge", 0.125, 0.125, 0.1369], ["Ge", 0.375, 0.375, 0.1369], ["Ge", 0.125, 0.625, 0.1369], ["Ge", 0.375, 0.875, 0.1369], ["Ge", 0.625, 0.125, 0.1369], ["Ge", 0.875, 0.375, 0.1369], ["Ge", 0.625, 0.625, 0.1369], ["Ge", 0.875, 0.875, 0.1369], ["Ge", 0.9982, 0.9962, 0.0932], ["Ge", 0.2554, 0.2517, 0.0895], ["Ge", 0.0033, 0.4948, 0.0897], ["Ge", 0.2569, 0.7427, 0.0885], ["Ge", 0.4974, 0.9999, 0.0883], ["Ge", 0.7474, 0.2578, 0.0915], ["Ge", 0.5004, 0.4983, 0.0866], ["Ge", 0.7494, 0.7553, 0.0906], ["Ge", 0.1311, 0.3722, 0.0412], ["Ge", 0.3871, 0.1393, 0.041], ["Ge", 0.1217, 0.8692, 0.0489], ["Ge", 0.3819, 0.6229, 0.0351], ["Ge", 0.6316, 0.3764, 0.04], ["Ge", 0.8772, 0.13, 0.0517], ["Ge", 0.6249, 0.8738, 0.0415], ["Ge", 0.8812, 0.6317, 0.0478], ["Ge", 0.0212, 0.2133, 0.0005], ["Ge", 0.2274, 0.0195, 0.0095], ["Ge", 0.0196, 0.7267, 0.9982], ["Ge", 0.2207, 0.5167, 0.9879], ["Ge", 0.5309, 0.2419, 0.986], ["Ge", 0.7363, 0.0347, 0.0038], ["Ge", 0.5428, 0.7247, 0.9889], ["Ge", 0.7519, 0.5301, 0.9987], ["O", 0.0204, 0.3666, 0.8713], ["O", 0.083, 0.3334, 0.6737], ["N", 0.9451, 0.0867, 0.8905], ["O", 0.902, 0.2451, 0.6238], ["Zr", 0.4019, 0.8476, 0.7398], ["O", 0.8221, 0.4052, 0.5709], ["Zr", 0.0844, 0.3213, 0.5412], ["N", 0.1006, 0.6123, 0.9679], ["O", 0.4777, 0.5797, 0.8504], ["O", 0.417, 0.8899, 0.8623], ["Dy", 0.8584, 0.3913, 0.8292], ["O", 0.4186, 0.0183, 0.7128], ["O", 0.0262, 0.1226, 0.7089], ["O", 0.0857, 0.0066, 0.5134], ["Dy", 0.63, 0.6393, 0.8117], ["Zr", 0.1981, 0.4506, 0.6514], ["Zr", 0.981, 0.7783, 0.8007], ["O", 0.8315, 0.8298, 0.59], ["Zr", 0.3248, 0.074, 0.85], ["O", 0.4305, 0.5315, 0.6455], ["O", 0.5223, 0.3461, 0.8867], ["O", 0.167, 0.915, 0.715], ["Dy", 0.3652, 0.6773, 0.6113], ["O", 0.073, 0.4102, 0.7722], ["N", 0.0254, 0.6591, 0.7517], ["Dy", 0.7032, 0.8585, 0.7398], ["O", 0.5506, 0.8209, 0.6995], ["Dy", 0.8158, 0.7084, 0.9017], ["O", 0.9558, 0.7908, 0.9499], ["O", 0.9456, 0.6188, 0.563], ["O", 0.2112, 0.4367, 0.936], ["O", 0.3418, 0.7919, 0.6699], ["Dy", 0.3506, 0.4367, 0.8777], ["O", 0.3178, 0.5692, 0.553], ["N", 0.1027, 0.8222, 0.5751], ["O", 0.9998, 0.7917, 0.6725], ["O", 0.7058, 0.7344, 0.5158], ["O", 0.1526, 0.0929, 0.8269], ["O", 0.9341, 0.2284, 0.7978], ["O", 0.6339, 0.5536, 0.7437], ["N", 0.8882, 0.8908, 0.4957], ["Zr", 0.0124, 0.4453, 0.9274], ["Zr", 0.1681, 0.5592, 0.772], ["O", 0.2204, 0.2633, 0.5055], ["O", 0.8332, 0.4435, 0.7609], ["Zr", 0.8077, 0.1621, 0.92], ["O", 0.8044, 0.0592, 0.5705], ["O", 0.671, 0.265, 0.6134], ["O", 0.3306, 0.0486, 0.9113], ["O", 0.5557, 0.9859, 0.5148], ["Dy", 0.6054, 0.643, 0.6658], ["O", 0.4979, 0.8054, 0.9444], ["Dy", 0.466, 0.9404, 0.6468], ["O", 0.7498, 0.5504, 0.8592], ["O", 0.1399, 0.7103, 0.829], ["O", 0.7798, 0.284, 0.6982], ["O", 0.3537, 0.8814, 0.4804], ["Zr", 0.5072, 0.3565, 0.6339], ["Zr", 0.0097, 0.9765, 0.9329], ["O", 0.5045, 0.2971, 0.7103], ["O", 0.1455, 0.1995, 0.5861], ["O", 0.7739, 0.714, 0.6922], ["O", 0.9725, 0.0155, 0.6328], ["Zr", 0.1673, 0.0298, 0.7643], ["Zr", 0.6003, 0.2281, 0.8486], ["Dy", 0.7233, 0.5562, 0.5473], ["Dy", 0.6559, 0.8915, 0.5655], ["Dy", 0.9586, 0.3037, 0.7305], ["O", 0.3119, 0.2561, 0.8534], ["O", 0.1208, 0.4416, 0.5875], ["O", 0.1943, 0.735, 0.5043], ["Dy", 0.3515, 0.7245, 0.8313], ["O", 0.284, 0.702, 0.8992], ["O", 0.4065, 0.2998, 0.5729], ["O", 0.529, 0.7739, 0.6047], ["O", 0.152, 0.886, 0.9108], ["O", 0.8393, 0.0062, 0.9605], ["Dy", 0.9014, 0.6845, 0.6285], ["N", 0.6523, 0.6227, 0.9648], ["O", 0.2458, 0.484, 0.8242], ["O", 0.6624, 0.3141, 0.7981], ["N", 0.5301, 0.81, 0.7879], ["O", 0.6414, 0.4443, 0.668], ["O", 0.3072, 0.9469, 0.7897], ["Dy", 0.8871, 0.0554, 0.8219], ["Zr", 0.32, 0.1587, 0.5998], ["Zr", 0.3425, 0.8732, 0.9238], ["O", 0.8341, 0.4924, 0.9496], ["O", 0.8601, 0.4116, 0.4703], ["O", 0.3036, 0.9012, 0.9857], ["Zr", 0.4303, 0.4458, 0.5377], ["O", 0.4969, 0.0967, 0.8284], ["Zr", 0.7884, 0.2332, 0.5558], ["O", 0.9451, 0.2806, 0.9556], ["O", 0.9046, 0.5098, 0.6743], ["O", 0.2359, 0.115, 0.6568], ["O", 0.6338, 0.9862, 0.6246], ["Zr", 0.9484, 0.9368, 0.5692], ["O", 0.2976, 0.7062, 0.7592], ["O", 0.5613, 0.4664, 0.5783], ["O", 0.7379, 0.5899, 0.6154], ["O", 0.3942, 0.3874, 0.4706], ["O", 0.8045, 0.9832, 0.7013], ["O", 0.9473, 0.8147, 0.8651], ["N", 0.664, 0.1537, 0.9735], ["Zr", 0.3628, 0.1835, 0.7016], ["O", 0.4594, 0.1528, 0.6402], ["Zr", 0.2148, 0.9027, 0.5381], ["O", 0.3247, 0.3258, 0.6513], ["Zr", 0.1131, 0.6187, 0.5576], ["O", 0.7022, 0.0925, 0.8715], ["Dy", 0.1712, 0.7291, 0.6925], ["O", 0.6964, 0.2507, 0.5012], ["O", 0.3299, 0.9885, 0.5794], ["O", 0.8086, 0.7212, 0.7817], ["Zr", 0.7984, 0.4014, 0.637], ["Zr", 0.5911, 0.9236, 0.836], ["O", 0.1711, 0.6279, 0.6265], ["N", 0.9911, 0.9387, 0.7734], ["O", 0.2089, 0.5331, 0.708], ["O", 0.9458, 0.2304, 0.5265], ["Dy", 0.6543, 0.4682, 0.9097], ["Dy", 0.1427, 0.2899, 0.8215], ["O", 0.2439, 0.191, 0.7506], ["Zr", 0.0629, 0.1712, 0.6448], ["Zr", 0.1055, 0.7183, 0.895], ["Dy", 0.7649, 0.1034, 0.6469], ["N", 0.1036, 0.0864, 0.9782], ["O", 0.7557, 0.3125, 0.8845], ["O", 0.6777, 0.7901, 0.8634], ["O", 0.5624, 0.5225, 0.4972], ["O", 0.7214, 0.9785, 0.7958], ["Zr", 0.8626, 0.6024, 0.7319], ["O", 0.9779, 0.589, 0.8909], ["Zr", 0.6544, 0.3775, 0.7338], ["Zr", 0.9773, 0.9457, 0.7011], ["O", 0.0769, 0.4872, 0.5046]]}, "structure_after_r2scan": {"lattice_angstrom": [[11.361, 0.0, 0.0], [0.0, 11.361, 0.0], [0.0, 0.0, 31.124]], "sites_fractional": [["Ge", 0.9868, 0.9694, 0.4649], ["Ge", 0.2726, 0.2757, 0.4521], ["Ge", 0.9884, 0.4798, 0.455], ["Ge", 0.2604, 0.7588, 0.4525], ["Ge", 0.4839, 0.9616, 0.465], ["Ge", 0.7694, 0.2794, 0.454], ["Ge", 0.5011, 0.4793, 0.4462], ["Ge", 0.7755, 0.7814, 0.4696], ["Ge", 0.1243, 0.374, 0.4074], ["Ge", 0.3839, 0.1172, 0.4171], ["Ge", 0.121, 0.8753, 0.4105], ["Ge", 0.381, 0.625, 0.4095], ["Ge", 0.6348, 0.3684, 0.4029], ["Ge", 0.8859, 0.1237, 0.4182], ["Ge", 0.6302, 0.869, 0.4162], ["Ge", 0.8781, 0.6384, 0.4182], ["Ge", 0.9988, 0.2437, 0.3651], ["Ge", 0.2517, 0.0032, 0.3671], ["Ge", 0.9986, 0.7489, 0.3655], ["Ge", 0.25, 0.5029, 0.3643], ["Ge", 0.4971, 0.2425, 0.3647], ["Ge", 0.7513, 0.003, 0.3691], ["Ge", 0.5064, 0.7534, 0.3654], ["Ge", 0.7588, 0.5107, 0.3658], ["Ge", 0.125, 0.125, 0.3194], ["Ge", 0.375, 0.375, 0.3194], ["Ge", 0.125, 0.625, 0.3194], ["Ge", 0.375, 0.875, 0.3194], ["Ge", 0.625, 0.125, 0.3194], ["Ge", 0.875, 0.375, 0.3194], ["Ge", 0.625, 0.625, 0.3194], ["Ge", 0.875, 0.875, 0.3194], ["Ge", 0.0, 0.0, 0.2738], ["Ge", 0.25, 0.25, 0.2738], ["Ge", 0.0, 0.5, 0.2738], ["Ge", 0.25, 0.75, 0.2738], ["Ge", 0.5, 0.0, 0.2738], ["Ge", 0.75, 0.25, 0.2738], ["Ge", 0.5, 0.5, 0.2738], ["Ge", 0.75, 0.75, 0.2738], ["Ge", 0.125, 0.375, 0.2281], ["Ge", 0.375, 0.125, 0.2281], ["Ge", 0.125, 0.875, 0.2281], ["Ge", 0.375, 0.625, 0.2281], ["Ge", 0.625, 0.375, 0.2281], ["Ge", 0.875, 0.125, 0.2281], ["Ge", 0.625, 0.875, 0.2281], ["Ge", 0.875, 0.625, 0.2281], ["Ge", 0.0, 0.25, 0.1825], ["Ge", 0.25, 0.0, 0.1825], ["Ge", 0.0, 0.75, 0.1825], ["Ge", 0.25, 0.5, 0.1825], ["Ge", 0.5, 0.25, 0.1825], ["Ge", 0.75, 0.0, 0.1825], ["Ge", 0.5, 0.75, 0.1825], ["Ge", 0.75, 0.5, 0.1825], ["Ge", 0.125, 0.125, 0.1369], ["Ge", 0.375, 0.375, 0.1369], ["Ge", 0.125, 0.625, 0.1369], ["Ge", 0.375, 0.875, 0.1369], ["Ge", 0.625, 0.125, 0.1369], ["Ge", 0.875, 0.375, 0.1369], ["Ge", 0.625, 0.625, 0.1369], ["Ge", 0.875, 0.875, 0.1369], ["Ge", 0.996, 0.9974, 0.0936], ["Ge", 0.2517, 0.2554, 0.0902], ["Ge", 0.0006, 0.4958, 0.0894], ["Ge", 0.253, 0.7449, 0.0884], ["Ge", 0.4994, 0.9968, 0.0888], ["Ge", 0.7467, 0.2558, 0.0914], ["Ge", 0.4941, 0.5039, 0.0869], ["Ge", 0.7476, 0.7551, 0.0913], ["Ge", 0.1244, 0.3702, 0.0408], ["Ge", 0.371, 0.1274, 0.044], ["Ge", 0.1137, 0.8681, 0.0489], ["Ge", 0.3744, 0.6258, 0.0337], ["Ge", 0.6334, 0.3895, 0.0416], ["Ge", 0.8742, 0.1278, 0.0508], ["Ge", 0.6224, 0.8685, 0.0409], ["Ge", 0.8746, 0.6308, 0.0473], ["Ge", 0.0146, 0.2141, 0.0], ["Ge", 0.2153, 0.0141, 0.0077], ["Ge", 0.011, 0.7274, 0.9979], ["Ge", 0.2093, 0.5146, 0.9876], ["Ge", 0.5415, 0.222, 0.0052], ["Ge", 0.7362, 0.026, 0.0044], ["Ge", 0.5339, 0.7251, 0.9884], ["Ge", 0.7451, 0.5361, 0.9955], ["O", 0.9964, 0.3656, 0.8721], ["O", 0.0799, 0.3206, 0.672], ["N", 0.9375, 0.0955, 0.8894], ["O", 0.893, 0.2316, 0.6227], ["Zr", 0.3928, 0.8314, 0.7385], ["O", 0.8102, 0.3925, 0.5713], ["Zr", 0.0822, 0.3079, 0.5399], ["N", 0.0909, 0.6116, 0.9686], ["O", 0.4886, 0.5599, 0.8582], ["O", 0.4037, 0.8813, 0.8603], ["Dy", 0.8352, 0.3813, 0.8289], ["O", 0.4125, 0.9998, 0.7105], ["O", 0.0176, 0.1107, 0.7083], ["O", 0.0766, 0.9978, 0.5133], ["Dy", 0.6248, 0.6289, 0.8098], ["Zr", 0.2016, 0.4377, 0.6488], ["Zr", 0.9736, 0.7673, 0.801], ["O", 0.8264, 0.8142, 0.5883], ["Zr", 0.3155, 0.0615, 0.8461], ["O", 0.3993, 0.5082, 0.6421], ["O", 0.5009, 0.3305, 0.8921], ["O", 0.1545, 0.8991, 0.713], ["Dy", 0.3559, 0.665, 0.6095], ["O", 0.0821, 0.3807, 0.7753], ["N", 0.0201, 0.6359, 0.7553], ["Dy", 0.6957, 0.8455, 0.7383], ["O", 0.5424, 0.8046, 0.699], ["Dy", 0.8094, 0.7034, 0.9], ["O", 0.9475, 0.7912, 0.9495], ["O", 0.9401, 0.6022, 0.5625], ["O", 0.1989, 0.4347, 0.9353], ["O", 0.3335, 0.7745, 0.6689], ["Dy", 0.3322, 0.4201, 0.8774], ["O", 0.3099, 0.561, 0.5507], ["N", 0.0939, 0.8111, 0.5734], ["O", 0.9838, 0.7685, 0.6769], ["O", 0.7001, 0.7215, 0.5141], ["O", 0.1379, 0.0676, 0.8258], ["O", 0.9176, 0.213, 0.7981], ["O", 0.6262, 0.5388, 0.744], ["N", 0.8799, 0.8828, 0.4947], ["Zr", 0.9997, 0.4496, 0.9274], ["Zr", 0.1652, 0.5359, 0.7697], ["O", 0.216, 0.2497, 0.5035], ["O", 0.8292, 0.4314, 0.7602], ["Zr", 0.7988, 0.1653, 0.9195], ["O", 0.7952, 0.0458, 0.5704], ["O", 0.6609, 0.2509, 0.6139], ["O", 0.3235, 0.0464, 0.9077], ["O", 0.5508, 0.9727, 0.5142], ["Dy", 0.5975, 0.6318, 0.6643], ["O", 0.4928, 0.808, 0.9441], ["Dy", 0.4588, 0.9239, 0.6456], ["O", 0.7465, 0.5456, 0.8574], ["O", 0.1341, 0.7281, 0.8315], ["O", 0.7729, 0.2743, 0.6978], ["O", 0.3471, 0.8762, 0.4789], ["Zr", 0.4979, 0.3366, 0.6329], ["Zr", 0.9998, 0.9784, 0.9309], ["O", 0.4987, 0.2785, 0.7094], ["O", 0.1375, 0.1842, 0.5847], ["O", 0.7615, 0.6989, 0.6913], ["O", 0.9641, 0.0012, 0.6323], ["Zr", 0.157, 0.0125, 0.7622], ["Zr", 0.5868, 0.2216, 0.8513], ["Dy", 0.7139, 0.5434, 0.5469], ["Dy", 0.6501, 0.8763, 0.5648], ["Dy", 0.9558, 0.2935, 0.73], ["O", 0.2867, 0.2491, 0.85], ["O", 0.1232, 0.4276, 0.5856], ["O", 0.1886, 0.726, 0.5023], ["Dy", 0.3375, 0.7064, 0.8305], ["O", 0.276, 0.7004, 0.9006], ["O", 0.3968, 0.2869, 0.5727], ["O", 0.5254, 0.7544, 0.605], ["O", 0.145, 0.888, 0.9131], ["O", 0.8309, 0.0071, 0.9584], ["Dy", 0.8944, 0.6689, 0.6275], ["N", 0.638, 0.62, 0.9635], ["O", 0.2596, 0.517, 0.8248], ["O", 0.6478, 0.3114, 0.8004], ["N", 0.519, 0.7926, 0.7877], ["O", 0.6264, 0.433, 0.6677], ["O", 0.3005, 0.9342, 0.7871], ["Dy", 0.8723, 0.0364, 0.8221], ["Zr", 0.312, 0.1415, 0.5988], ["Zr", 0.3367, 0.8715, 0.9227], ["O", 0.8281, 0.5028, 0.9475], ["O", 0.8513, 0.4095, 0.4698], ["O", 0.3042, 0.9057, 0.9845], ["Zr", 0.4217, 0.4344, 0.5381], ["O", 0.488, 0.0896, 0.8286], ["Zr", 0.7847, 0.2204, 0.5555], ["O", 0.9343, 0.2843, 0.9568], ["O", 0.8952, 0.4957, 0.6742], ["O", 0.227, 0.0955, 0.655], ["O", 0.6292, 0.9667, 0.6248], ["Zr", 0.9418, 0.924, 0.568], ["O", 0.2859, 0.6931, 0.7576], ["O", 0.5514, 0.4565, 0.5791], ["O", 0.7306, 0.5758, 0.6153], ["O", 0.3863, 0.3815, 0.4699], ["O", 0.7956, 0.9709, 0.7005], ["O", 0.9315, 0.8223, 0.8642], ["N", 0.656, 0.1481, 0.9777], ["Zr", 0.356, 0.1654, 0.7004], ["O", 0.4528, 0.133, 0.6382], ["Zr", 0.2067, 0.8918, 0.536], ["O", 0.3176, 0.3012, 0.6514], ["Zr", 0.1071, 0.607, 0.5564], ["O", 0.6929, 0.0887, 0.8733], ["Dy", 0.1623, 0.7125, 0.692], ["O", 0.6922, 0.2431, 0.5011], ["O", 0.3235, 0.9712, 0.5778], ["O", 0.7995, 0.7098, 0.7804], ["Zr", 0.7863, 0.3883, 0.6371], ["Zr", 0.5766, 0.91, 0.8344], ["O", 0.1614, 0.6167, 0.6253], ["N", 0.977, 0.9234, 0.7713], ["O", 0.2011, 0.5169, 0.7061], ["O", 0.9392, 0.2223, 0.5249], ["Dy", 0.6213, 0.4803, 0.9036], ["Dy", 0.1027, 0.2566, 0.8282], ["O", 0.2403, 0.1664, 0.7488], ["Zr", 0.0562, 0.1604, 0.6442], ["Zr", 0.1001, 0.7223, 0.8955], ["Dy", 0.7571, 0.089, 0.6457], ["N", 0.0943, 0.0867, 0.9765], ["O", 0.7334, 0.3127, 0.8862], ["O", 0.6673, 0.781, 0.8623], ["O", 0.5555, 0.5096, 0.4982], ["O", 0.7065, 0.9676, 0.7951], ["Zr", 0.8564, 0.5903, 0.731], ["O", 0.9753, 0.5928, 0.8892], ["Zr", 0.6452, 0.3637, 0.7331], ["Zr", 0.9675, 0.9324, 0.699], ["O", 0.0726, 0.4751, 0.5038]]}, "definitions": "The barrier for holes is the channel's valence edge less the insulator's, and that for electrons is the insulator's conduction edge less the channel's. By our own rule, the glass's valence edge passes over one filled level for every 20 anions, which in oxides usually puts it 0.2 to 0.7 eV under the highest, and with nitrogen can put it further. Its conduction edge passes over up to as many empty levels that are spread over fewer than ten atoms.", "run_times": ["r²SCAN and HSE06 on the channel's crystal in our DFT code (8 atoms): 44 s on 16 vCPUs (Intel Xeon).", "melt, quench and vibrations of the glass with PET-MAD, 6 runs (95 atoms): 856 to 985 s each on 4 vCPUs (Intel Xeon).", "r²SCAN relaxation of the glass in our DFT code, 6 runs (95 atoms): 174 to 399 s each on 16 vCPUs (AMD EPYC, Intel Xeon).", "levels of the glass in our DFT code, once with HSE06 and twice with dielectric-dependent PBE0, 6 runs (95 atoms): 285 to 389 s each on 16 vCPUs (AMD EPYC, Intel Xeon).", "melt and quench of the insulator on the channel with PET-MAD, 10 runs (225 atoms): 520 to 1,247 s each on 16 vCPUs (AMD EPYC, Intel Xeon).", "r²SCAN relaxation of the stack in our DFT code, 10 runs (225 atoms): 283 to 446 s each on 16 vCPUs (AMD EPYC)."]}